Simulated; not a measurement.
{"subject": "a clean grain boundary", "material": "Os (hcp)", "boundary": "(31-43) twin boundary", "method": "Plane-wave PAW DFT in our DFT code, at 0 K, without vibrations or spin–orbit coupling. The cell is a periodic bicrystal of 80 atoms, with two equivalent boundaries about 12 Å apart. r²SCAN relaxed its atoms (to 0.01 eV/Å, from a shaken start in place of the program's test for saddles) and its third vector, with the other two held at r²SCAN's bulk lattice. The boundary's energy is the bicrystal's excess over the perfect crystal, on the same k-points in the plane. The work of separation is the energy to part one boundary into two faces in the same repeat, so it has no plastic work and no larger reconstruction. The faces are as the cut leaves them, and may keep part of the boundary. r²SCAN relaxed the faces on a coarser mesh, and their energy is on the bicrystal's. The values in PBEsol and RPBE are single points on r²SCAN's structures, scaled evenly to each method's own bulk volume. The bicrystal's mesh has 72 k-points, a Gaussian smearing of 0.15 eV is extrapolated to none, and the smooth cutoff's middle is 540 eV in r²SCAN, 450 eV in PBEsol and 450 eV in RPBE. The search for lower electronic states was on for these energies.", "search": "Potentials only proposed the structures. 1,072 trials, many with annealing, varied the grains' slide and the boundary's number of atoms, in repeats of up to 2 coincidence cells. Most ran on the learned potential NEP89, and the learned potential PET-MAD ranked the best. The first two searches, which were independent, ended on the same energy. r²SCAN relaxed 6 candidates, and this is the lowest that ended soundly, or the simplest within 0.003 J/m² plus 0.7% of it. The cut is the weakest that the potential found among 69 flat and wavy ones, with the two weakest compared in r²SCAN.", "lab_check": "This sort missed its lab check, of clean boundaries in metals. The median of three of our higher-energy boundaries stood for a polycrystal. The energies were measured hot, and ours are at 0 K. Works of separation are unchecked.", "our_tests": "These are of samples from all our crystals. Of 62 boundaries searched again, about three times as long and from other seeds, 4 fell by 3 to 5% in energy and no other by over 1%. In 30, grains 1.7 times as thick changed the energy by 1.3% on average (at most 6.5%), and the excess volume by 0.03 Å (10% of its mean). Relaxing 13 again, with no symmetry and the program's own tolerances and test for saddles, left 12 within 0.5%, while one grain of the other transformed. On six, VASP's r²SCAN was within 3% of our DFT code's in the work of separation, and in the energy within 4%, or 0.003 J/m² for a twin of 0.02.", "geometry": {"relation": "The upper grain is the lower one turned by 180° about the boundary's normal.", "disorientation_deg": 56, "lower_grain's_directions": {"x": "[2-1-1-3]"}, "r²SCAN_lattice_constants_A": [2.738, 2.738, 4.318], "in_series": ["twins by 180° about the boundary's normal"]}, "boundary_energy_J_m2": {"r²SCAN": 2.638, "PBEsol": 2.755, "RPBE": 2.428}, "work_of_separation_J_m2": {"r²SCAN": 5.5, "PBEsol": 5.77, "RPBE": 4.67}, "agreement": "The methods agree on the sign of the boundary's energy, and span 12% of r²SCAN's value. The methods agree on the sign of the work of separation, and span 20% of r²SCAN's value.", "r²SCAN_plain_faces": {"about": "r²SCAN relaxed the perfect crystal's slab, 14 Å thick or more and in its smallest repeat, at the flat cut on this plane that the potential found weakest. Where the grains' planes differ, it's the mean of their two slabs. The work to those faces is the work of that cleaving less the boundary's energy.", "work_of_cleaving_the_perfect_crystal_J_m2": 8.14, "work_of_separation_to_those_faces_J_m2": 5.5}, "r²SCAN_form": {"about": "A bond joins atoms within 3.28 Å. An atom is disturbed if its nearest shells, of twelve or more atoms, lie, as a root mean square, over a tenth of the shortest bond from their places in either grain. A hole's radius is the distance from its middle to the nearest nucleus. Counts are for one boundary.", "excess_volume_A3_per_A2": 0.33, "repeat_in_coincidence_cells": 1, "repeat's_area_A2": 46.9, "the_boundary's_plane_is": "no mirror or glide plane", "disturbed_atoms_per_nm2": 27.7, "net_bonds_missing_per_nm2": 17.1, "bonds_cut_in_separation_per_nm2": 51.2, "shortest_distances_A": {"bicrystal": {"Os–Os": 2.34}, "bulk": {"Os–Os": 2.68}}, "roomiest_hole's_radius_A": {"bicrystal": 2.19, "bulk": 1.91}}, "r²SCAN_sites": {"about": "The 12 most disturbed of the boundary's unlike sites, and then the bulk's.", "columns": ["element", "height_over_the_boundary_A", "in_each_repeat", "bonds", "shortest_bond_A", "mean_bond_A", "voronoi_volume_A3", "bader_charge_e"], "rows": [["Os", -0.09, 1, 10, 2.57, 2.63, 14.1, -0.03], ["Os", 1.08, 1, 10, 2.34, 2.7, 14.8, -0.06], ["Os", 1.11, 1, 10, 2.46, 2.68, 15.0, -0.02], ["Os", -0.08, 1, 10, 2.59, 2.65, 14.4, -0.04], ["Os", -0.32, 1, 12, 2.71, 2.89, 17.3, 0.0], ["Os", -1.34, 1, 10, 2.46, 2.66, 14.6, -0.01], ["Os", -1.26, 1, 10, 2.34, 2.66, 14.3, -0.02], ["Os", 1.5, 1, 11, 2.65, 2.75, 15.8, 0.01], ["Os", -1.71, 1, 11, 2.61, 2.74, 15.5, 0.01], ["Os", -0.24, 1, 14, 2.64, 2.88, 15.9, -0.01], ["Os", 1.62, 1, 11, 2.57, 2.71, 14.9, 0.04], ["Os", -1.8, 1, 11, 2.61, 2.7, 14.7, 0.04], ["Os", "bulk", null, 12, 2.68, 2.71, 14.0, 0.0]]}, "r²SCAN_other_forms": [{"repeat_in_coincidence_cells": 1, "boundary_energy_J_m2": 2.678, "excess_volume_A3_per_A2": 0.33}, {"repeat_in_coincidence_cells": 1, "boundary_energy_J_m2": 2.756, "excess_volume_A3_per_A2": 0.32}], "r²SCAN_structure": {"about": "The relaxed bicrystal, in Cartesian Å. One boundary lies at z = 12.29, and the other at about 0.", "cell": [[5.113, 0.0, 0.0], [1.447, 9.166, 0.0], [0.0, 0.0, 24.583]], "atoms": ["Os 4.55 4.63 1.08", "Os 1.31 6.55 1.11", "Os 3.88 7.20 1.50", "Os 4.20 0.08 1.62", "Os 1.66 0.64 2.15", "Os 3.49 2.56 2.21", "Os 0.95 3.19 2.64", "Os 2.75 5.18 2.83", "Os 5.32 5.76 3.37", "Os 2.02 7.71 3.41", "Os 4.57 8.33 3.87", "Os 4.94 1.14 3.96", "Os 2.39 1.74 4.52", "Os 4.23 3.68 4.60", "Os 1.67 4.29 5.10", "Os 3.47 6.26 5.20", "Os 6.03 6.88 5.71", "Os 2.76 8.82 5.81", "Os 3.86 0.27 6.29", "Os 0.58 2.22 6.39", "Os 3.15 2.84 6.89", "Os 4.94 4.81 7.00", "Os 2.38 5.43 7.50", "Os 4.22 7.36 7.60", "Os 1.67 7.98 8.13", "Os 2.04 0.78 8.21", "Os 4.59 1.39 8.67", "Os 1.32 3.34 8.70", "Os 3.88 3.94 9.31", "Os 5.67 5.92 9.47", "Os 3.13 6.52 9.94", "Os 4.97 8.47 9.96", "Os 2.40 9.05 10.49", "Os 2.73 1.90 10.58", "Os 5.34 2.52 10.95", "Os 2.03 4.45 11.03", "Os 4.61 5.04 11.97", "Os 1.31 7.04 12.05", "Os 4.18 0.46 12.20", "Os 3.86 7.72 12.21", "Os 2.01 4.54 13.37", "Os 5.25 2.62 13.40", "Os 2.68 1.96 13.79", "Os 2.36 9.09 13.91", "Os 4.90 8.53 14.45", "Os 3.07 6.61 14.50", "Os 5.61 5.97 14.93", "Os 3.81 3.98 15.12", "Os 1.24 3.40 15.66", "Os 4.54 1.45 15.70", "Os 1.99 0.84 16.17", "Os 1.62 8.03 16.25", "Os 4.17 7.43 16.81", "Os 2.33 5.49 16.89", "Os 4.89 4.88 17.39", "Os 3.09 2.91 17.49", "Os 0.52 2.29 18.00", "Os 3.80 0.34 18.10", "Os 2.70 8.89 18.58", "Os 5.98 6.94 18.68", "Os 3.41 6.32 19.18", "Os 1.62 4.35 19.29", "Os 4.18 3.73 19.79", "Os 2.34 1.80 19.89", "Os 4.89 1.19 20.42", "Os 4.52 8.39 20.50", "Os 1.97 7.78 20.96", "Os 5.24 5.82 20.99", "Os 2.68 5.22 21.60", "Os 0.89 3.24 21.76", "Os 3.43 2.64 22.23", "Os 1.59 0.70 22.25", "Os 4.16 0.12 22.78", "Os 3.83 7.26 22.87", "Os 1.22 6.65 23.24", "Os 4.53 4.72 23.32", "Os 1.95 4.13 24.27", "Os 5.25 2.13 24.35", "Os 2.37 8.70 24.49", "Os 2.69 1.45 24.50"]}, "run_times": ["search for the boundary's low forms, on the learned potential NEP89 (in LAMMPS) and the learned potential PET-MAD, 2 runs: 357 to 383 s each on 16 vCPUs (Intel Xeon).", "r²SCAN relaxation of the bulk, in our DFT code (2 atoms): 34 s on 16 vCPUs (AMD EPYC).", "r²SCAN relaxation of one form of the boundary, with single points of it and of the perfect crystal, in our DFT code, 4 runs (80 to 84 atoms): 616 to 1,024 s each on 16 vCPUs (AMD EPYC, Intel Xeon).", "r²SCAN relaxation of one form of the boundary, with single points of it and of the perfect crystal, in our DFT code (160 atoms): 1,481 s on 32 vCPUs (AMD EPYC 9755).", "r²SCAN relaxation of one form of the boundary, with single points of it and of the perfect crystal, in our DFT code (160 atoms): 36 s on one H100.", "r²SCAN single points of the bicrystal and the perfect crystal, in our DFT code, 3 runs (80 to 84 atoms): 46 to 69 s each on one H100.", "search for the weakest cut, on the learned potential PET-MAD (80 atoms): 140 s on 16 vCPUs (AMD EPYC).", "r²SCAN relaxation and single point of the cleaved cell, in our DFT code, 3 runs (48 to 80 atoms): 36 to 97 s each on one H100.", "PBEsol relaxation of the bulk, in our DFT code (2 atoms): 21 s on 16 vCPUs (AMD EPYC).", "PBEsol single points of the bicrystal and the perfect crystal, in our DFT code (80 atoms): 24 s on one H100.", "PBEsol single point of the cleaved cell, in our DFT code (80 atoms): 25 s on one H100.", "RPBE relaxation of the bulk, in our DFT code (2 atoms): 18 s on 16 vCPUs (AMD EPYC).", "RPBE single points of the bicrystal and the perfect crystal, in our DFT code (80 atoms): 31 s on one H100.", "RPBE single point of the cleaved cell, in our DFT code (80 atoms): 28 s on one H100.", "search for the perfect crystal's weakest flat cut, on the learned potential PET-MAD (48 atoms): 39 s on 8 vCPUs (AMD EPYC)."]}